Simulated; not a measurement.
{"formula": "CsAlCl4", "space_group": "Pnma", "property": "dielectric response", "method": {"name": "r²SCAN perturbation theory for the field, and r²SCAN+rVV10 finite displacements for the vibrations, at 0 K", "program": "dft", "known_error": "In our tests against measurements, in r²SCAN, electronic permittivities of main-group and closed-shell compounds were typically 4% too high (65 crystals)."}, "notes": ["The indices and the reflectance, at normal incidence, hold well below the gap and above the vibrations, and the polarisability is by Clausius and Mossotti's relation. A single permittivity is a mean over directions, and the single index and the reflectance follow from the mean electronic permittivity. The principal indices are listed lowest first, and the birefringence is their spread.", "Tensors have x along a and y in the plane of a and b, and a Born tensor is that of the atom at its site's listed position, with a row for each direction of the field. An element's sites are numbered in the structure's order.", "The listed frequencies are harmonic, at Γ and transverse, with each degenerate set given once. Stability away from Γ wasn't calculated.", "The remaining notes are on the crystal's structure and ground state.", "The gap of a halide in r²SCAN+rVV10 is typically 25 to 35% too narrow, by our tests."], "caution": "Some of these results are doubtful; see the notes after them.", "values": {"static_permittivity": null, "electronic_permittivity": 2.47, "ionic_permittivity": null, "refractive_index": 1.57, "principal_refractive_indices": [1.567, 1.57, 1.574], "birefringence": 0.007, "reflectance_below_the_gap": 0.049, "electronic_polarisability_Å3_per_formula_unit": 14.6, "static_permittivity_tensor": null, "electronic_permittivity_tensor": [[2.48, 0, 0], [0, 2.46, 0], [0, 0, 2.46]], "born_charges_e": [{"site": "Cs", "mean": 1.33, "tensor": [[1.4, 0, -0.01], [0, 1.28, 0], [-0.01, 0, 1.31]]}, {"site": "Al", "mean": 2.39, "tensor": [[2.39, 0, 0.09], [0, 2.41, 0], [-0.02, 0, 2.38]]}, {"site": "Cl1", "mean": -0.92, "tensor": [[-1.07, 0, 0.34], [0, -0.7, 0], [0.39, 0, -0.98]]}, {"site": "Cl2", "mean": -0.92, "tensor": [[-1.28, 0, 0.43], [0, -0.62, 0], [0.41, 0, -0.86]]}, {"site": "Cl3", "mean": -0.94, "tensor": [[-0.72, 0, -0.02], [0, -1.18, 0.36], [0, 0.34, -0.92]]}], "infrared_active_frequencies_cm-1": [18, 22, 28, 50, 61, 62, 65, 70, 76, 86, 88, 123, 127, 129, 172, 178, 181, 186, 188, 351, 356, 482, 490, 497, 507, 528], "permittivity_that_each_adds": null, "other_optical_frequencies_cm-1": [22, 24, 26, 29, 34, 39, 44, 45, 48, 49, 50, 55, 58, 64, 65, 66, 69, 73, 73, 75, 84, 98, 125, 126, 130, 134, 134, 168, 177, 177, 179, 185, 187, 191, 352, 356, 481, 488, 490, 491, 506, 511, 518], "highest_polar_longitudinal_frequency_cm-1": 537}, "measured": ["Measured: highest zone-centre phonon 503 cm⁻¹ (Raman)."], "structure": {"cell": {"a": 11.567, "b": 6.985, "c": 9.224}, "sites": [["Cs", "4c", 0.1799, 0.25, 0.1698], ["Al", "4c", 0.0736, 0.25, 0.6935], ["Cl", "4c", 0.2226, 0.25, 0.5555], ["Cl", "4c", 0.4148, 0.25, 0.9251], ["Cl", "8d", 0.0832, 0.0032, 0.8316]], "relaxed_in": "r²SCAN+rVV10", "starting_structure": "a measured one from the Crystallography Open Database"}, "ground_state": {"method": "r²SCAN+rVV10", "program": "dft", "energy_above_hull_meV_per_atom": 0, "magnetic_order": "none"}, "notes_on_the_results": {"notes": ["The static permittivity is too unsure to count as a result. A polar vibration, at 18 cm⁻¹, is too near zero to tell whether the crystal would distort, since for such a vibration a real frequency under 20 cm⁻¹ can't be told from an imaginary one. As calculated, the static permittivity would be 5.69 along a, 12.0 along b and 5.95 along c, with a mean of 7.88. The polar vibrations' mean frequency, weighted by what each adds and taken over inverse squares, is only roughly 22 cm⁻¹.", "The lowest optical vibration's kinetic energy is 75% Cl and 22% Cs, and the highest one's 67% Al and 33% Cl.", "The structure's symmetry forbids piezoelectricity."]}, "run_times": {"this_property": ["r²SCAN+rVV10 finite-difference Γ-point phonons with their ground state (24 atoms, 18 k-points): 1.9 min on 16 vCPUs (AMD EPYC).", "r²SCAN DFPT permittivity and Born charges with their ground state (24 atoms, 18 k-points, further k-points of its own for the field's response): 21 s on 16 vCPUs (AMD EPYC).", "Together these used 36 vCPU-minutes."]}}